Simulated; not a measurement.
{"formula": "LaYRh4", "space_group": "F-43m", "property": "plasma frequency and Fermi velocity", "method": {"name": "r²SCAN", "program": "The DFT code and BoltzTraP2 26.3.1", "known_error": "In our tests on 28 metals, its plasma frequencies missed the measured ones by 13% in the median and were mostly too high, most of all in the magnets Fe and FeSn, at 1.7 and 2.6 times the measured."}, "notes": ["BoltzTraP2 interpolated the bands from 165 irreducible k-points. The sums over the Fermi surface are at 300 K, without spin–orbit coupling. The plasma frequency is Drude's, unscreened. All electrons are taken to have one mean free path λ, which isn't calculated. Correlations that make electrons heavier are left out."], "values": {"plasma_frequency_eV": 3.41, "rms_fermi_velocity_1e5_m_per_s": 4.18, "resistivity_times_mean_free_path_1e-16_ohm_m2": 18.2}, "structure": {"cell": {"a": 7.582}, "sites": [["La", "4a", 0, 0, 0], ["Y", "4c", 0.25, 0.25, 0.25], ["Rh", "16e", 0.6247, 0.6247, 0.6247]], "relaxed_in": "r²SCAN", "starting_structure": "a calculated one from the Alexandria database"}, "ground_state": {"method": "r²SCAN", "program": "dft", "energy_above_hull_meV_per_atom": 28, "magnetic_order": "none"}, "notes_on_the_results": {"notes": ["On their own k-mesh, these sums have 0.46 states per eV and atom at the Fermi level."]}, "run_times": {"this_property": ["r²SCAN single point with band energies, 5 runs (6 atoms, 432 k-points): from 10 s (bands at 35 k-points) to 34 s (bands at 320 k-points) on 4 vCPUs (AMD EPYC), summing to 1.8 min.", "BoltzTraP2, band interpolation and Boltzmann transport, 3 runs (6 atoms, 5 bands): from 4 s (35 irreducible k-points) to 6 s (165 irreducible k-points) on 4 vCPUs (AMD EPYC), summing to 15 s.", "Together these used 8.1 vCPU-minutes."]}}